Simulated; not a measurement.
{"material": "RuAl on InAlAs₂(110)", "family": "semiconductors under one contact", "design": {"semiconductor": "InAlAs2", "face": "(110)", "contact": "RuAl"}, "name": "RuAl on InAlAs₂(110)", "semiconductor": "InAlAs2", "semiconductor_face": "(110)", "contact": "RuAl", "contact_structure": "CsCl type", "contact_space_group": "Pm-3m", "spin": "none, so any magnetic order is left out", "terminating_element": null, "segregated_element": null, "method": "Periodic cells of alternating semiconductor and contact, each with two interfaces and its own orientation of the contact, which takes the strain. The learned potential PET-MAD chose each cell's endings and arrangement. Our DFT code then relaxed all but the semiconductor's middle in r²SCAN (PAW, 480 eV). A barrier joins r²SCAN's Fermi level to the bulk's HSE06 band edges through the electrostatic potential in that middle, with spin–orbit coupling in the valence edge. It and the interface energy are means of the cell's two interfaces. The interface energy is against the bulk semiconductor and the strained contact, whose strain energy is the learned potential's, at the chemical potentials given, which are in the middle of any range that is left free, and against the pure element for any added atoms. That with no reservoir has each cell at the potentials that favour it least, of those that the two crystals allow with the difference between the two mixed elements held as given. A relaxation has settled once its forces are under 0.12 eV/Å and the next step promises under 0.03 eV, or once they are under 0.35 eV/Å and two steps have gained under 0.03 eV.", "check_against_measurements": {"summary": "The calculated electron barriers were compared with 84 published values, for cleanly laid metals and a few silicides on 16 semiconductors, and their difference between two semiconductors under one contact was 0.42 eV off (root mean square), or 0.38 eV without two partly finished cases. Diamond, SiC, GaN and ZnO were then set aside, as their barriers had been 0.6 to 1.2 eV off in separate checks of changing the contact, and on the other eleven it was 0.30 eV off, against 0.58 eV for predicting none, with barriers that were 0.16 eV too low on average, and nearly 0.4 eV on ZnS, ZnTe and CdTe. The difference between two contacts on one III–V crystal was worse than predicting none, and so was that between two nitrides or other such compounds on Si or Ge. On Ge, counting a later comparison, six of the seven contacts that were calculated under 0.35 eV measure 0.49 to 0.60. The ordered alloys, InAs, GaSb, AlSb, AlP, BP, BAs, BeTe, CdSe, the polar faces of CdS, compound contacts on any of these but Si and Ge, hole barriers, interface energies and the effect of changing the face are unchecked.", "properties": {"electron barrier": {"bar": "missed, with an error in a change of 0.42 eV, against a bar of 0.40 and 1.50 for predicting no change, once two partly finished cases are counted", "least_change_taken_as_resolved": "0.45 eV"}}, "failed": {"a barrier's change between two contacts on one III–V crystal": "an error in a change of 0.22 eV, against a bar of 0.40 and 0.17 for predicting no change", "a barrier's change between two nitrides or other such compounds on Si or Ge": "an error in a change of 0.36 eV, against a bar of 0.40 and 0.26 for predicting no change"}}, "notes": ["arsenic's chemical potential is against its layers as r²SCAN relaxed them, which lie much further apart than in grey arsenic", "every interface is clean and at 0 K; the search lets the outer 3 to 4 Å of each crystal mix, which for a reactive metal can take up most or all of the contact, as that may be only 11 Å thick", "the search is short and can miss the lowest arrangement, and the barriers have no image lowering or band bending", "the k-mesh is shifted to leave out the zone's centre, so states at a band's very edge aren't sampled; a negative barrier means that the Fermi level lies in the band, and its size is rough", "VASP supplied the band edges' small steps from the k-mesh to the true extrema, and the spin–orbit shift", "the two mixed elements' chemical potentials differ as the energies of formation of InAs and AlAs do, or as nearly as the contact allows", "InAlAs₂ is an ordered crystal, which stands for the alloy with equal parts"], "electron_barrier_eV": 0.41, "hole_barrier_eV": 0.95, "hse06_band_gap_eV": 1.36, "interface_energy_J_per_m2": 1.08, "interface_energy_with_no_reservoir_J_per_m2": 1.13, "values_are": "means over the cells", "cells_without_a_result": 0, "barrier_standard_error_eV": 0.15, "barrier_standard_error_is": "from these cells' scatter", "chemical_potentials_against_the_elements_eV": {"In": -0.37, "Al": -0.85, "As": -0.37, "Ru": -0.58}, "cells": [{"contact_face": "(110)", "contact_strains_percent": [-1.1, -1.5], "area_angstrom2": 73.6, "formula": "Al62As41In19Ru42", "electron_barrier_eV": 0.48, "hole_barrier_eV": 0.88, "interface_energy_J_per_m2": 1.1, "k_mesh": [4, 4, 1], "largest_force_eV_per_angstrom": 0.052, "relaxation_settled": true, "thickest_mixed_layer_angstrom": 0.0, "contact_atoms": 84, "contact_atoms_over_3.6_angstrom_from_the_semiconductors": 60, "structure_from_the_learned_potential": {"lattice_angstrom": [[4.156, 5.901, 0.0], [-8.311, 5.901, 0.0], [3.018, 1.947, 42.293]], "species": ["Ru", "Al", "Al", "Ru", "Al", "Al", "Al", "Ru", "Ru", "Al", "Ru", "Ru", "Al", "Al", "Al", "Al", "Al", "Al", "Ru", "Ru", "Ru", "Ru", "Ru", "Ru", "As", "Al", "Al", "As", "As", "Al", "As", "As", "In", "In", "As", "As", "In", "Al", "Al", "Al", "As", "As", "As", "As", "As", "As", "In", "In", "In", "Al", "As", "Al", "As", "Al", "As", "As", "As", "As", "In", "In", "In", "Al", "As", "Al", "As", "Al", "As", "As", "As", "As", "In", "In", "In", "Al", "As", "Al", "As", "Al", "As", "As", "As", "As", "In", "In", "In", "Al", "Al", "Al", "As", "As", "As", "As", "In", "As", "In", "As", "In", "In", "Al", "Al", "As", "As", "As", "As", "Ru", "Ru", "Ru", "Ru", "Ru", "Ru", "Al", "Al", "Al", "Al", "Al", "Al", "Ru", "Ru", "Al", "Al", "Al", "Al", "Al", "Ru", "Al", "Ru", "Ru", "Ru", "Ru", "Al", "Ru", "Al", "Ru", "Al", "Ru", "Al", "Ru", "Al", "Ru", "Al", "Ru", "Al", "Ru", "Al", "Ru", "Al", "Ru", "Al", "Ru", "Al", "Ru", "Al", "Ru", "Al", "Ru", "Al", "Ru", "Al", "Ru", "Al", "Ru", "Al", "Ru", "Al"], "cartesian_positions_angstrom": [[-1.448, 6.144, -15.865], [0.633, 4.662, -15.841], [-0.758, 8.617, -15.842], [-2.861, 10.067, -15.845], [-3.539, 7.615, -15.838], [3.38, 5.641, -15.823], [-6.321, 6.63, -15.825], [-5.621, 9.078, -15.823], [1.321, 7.146, -15.815], [-2.16, 3.689, -15.806], [-0.08, 2.205, -15.808], [-4.235, 5.167, -15.81], [-0.065, 6.623, -13.862], [-2.792, 5.685, -13.832], [-5.684, 4.66, -13.825], [-4.238, 9.572, -13.78], [-1.462, 1.646, -13.75], [1.321, 2.708, -13.716], [-0.763, 4.151, -13.623], [-2.143, 8.101, -13.61], [-7.672, 6.142, -13.577], [2.001, 5.126, -13.551], [-4.932, 7.117, -13.528], [-3.622, 3.326, -13.359], [-1.837, 3.246, -11.759], [3.446, 5.431, -11.639], [0.411, 5.254, -11.634], [-0.599, 7.802, -11.655], [-3.386, 7.479, -11.651], [-4.209, 5.109, -11.512], [-6.377, 6.585, -11.551], [-4.297, 10.401, -9.396], [-6.258, 8.554, -9.528], [-2.126, 8.853, -9.441], [0.204, 4.554, -9.257], [-4.21, 4.561, -9.132], [-2.011, 3.19, -9.109], [-4.166, 11.731, -7.3], [0.035, 5.937, -7.246], [-4.169, 5.977, -7.184], [-2.071, 7.262, -7.324], [2.123, 7.242, -7.283], [-6.277, 7.211, -7.267], [-4.156, 4.554, -5.194], [-4.156, 10.455, -5.194], [0.0, 4.554, -5.194], [-2.078, 8.852, -5.194], [2.078, 2.951, -5.194], [-2.078, 2.951, -5.194], [-4.156, 5.901, -3.117], [-2.078, 7.249, -3.117], [4.156, 5.901, -3.117], [-6.233, 7.249, -3.117], [0.0, 5.901, -3.117], [2.078, 7.249, -3.117], [-4.156, 4.554, -1.039], [-4.156, 10.455, -1.039], [0.0, 4.554, -1.039], [-2.078, 8.852, -1.039], [2.078, 2.951, -1.039], [-2.078, 2.951, -1.039], [-4.156, 5.901, 1.039], [-2.078, 7.249, 1.039], [4.156, 5.901, 1.039], [-6.233, 7.249, 1.039], [0.0, 5.901, 1.039], [2.078, 7.249, 1.039], [-4.156, 4.554, 3.117], [-4.156, 10.455, 3.117], [0.0, 4.554, 3.117], [-2.078, 8.852, 3.117], [-6.233, 8.852, 3.117], [-2.078, 2.951, 3.117], [-4.156, 5.901, 5.194], [-2.078, 7.249, 5.194], [4.156, 5.901, 5.194], [-6.233, 7.249, 5.194], [0.0, 5.901, 5.194], [2.078, 7.249, 5.194], [-4.187, 4.494, 7.208], [0.009, 4.578, 7.29], [-4.14, 10.464, 7.306], [-2.065, 2.966, 7.26], [-6.228, 8.874, 7.263], [-2.108, 8.804, 7.29], [-4.26, 5.837, 9.241], [-4.146, 11.854, 9.359], [0.062, 5.927, 9.367], [-2.154, 7.102, 9.347], [-6.219, 7.295, 9.373], [2.118, 7.296, 9.372], [-4.266, 4.262, 11.091], [-2.365, 8.797, 11.299], [0.2, 4.584, 11.436], [-1.95, 3.071, 11.405], [-4.191, 10.726, 11.548], [-6.086, 8.84, 11.521], [-4.974, 4.61, 13.561], [3.826, 6.237, 13.696], [0.606, 5.562, 13.706], [-5.994, 7.214, 13.697], [1.484, 7.953, 13.768], [-2.055, 5.465, 13.867], [-2.869, 7.968, 13.872], [2.25, 6.098, 15.553], [-4.662, 8.104, 15.576], [-3.245, 4.105, 15.592], [-7.414, 7.109, 15.689], [-1.908, 9.133, 15.744], [-0.546, 5.116, 15.795], [1.552, 3.668, 15.843], [-1.147, 2.655, 15.88], [-3.972, 10.55, 15.913], [0.091, 7.573, 15.944], [-5.345, 5.659, 16.041], [-2.603, 6.627, 16.056], [-5.372, 10.054, 17.915], [-2.594, 2.181, 17.92], [-0.534, 0.708, 17.916], [0.88, 5.63, 17.931], [-6.062, 7.614, 17.934], [-3.281, 8.609, 17.944], [-1.914, 4.625, 17.947], [0.18, 3.163, 17.955], [-4.66, 3.67, 17.951], [-6.762, 5.156, 17.993], [-3.978, 6.138, 18.001], [-1.209, 7.113, 18.011], [-7.452, 7.111, 20.084], [1.562, 3.668, 20.075], [-3.288, 4.161, 20.078], [-2.594, 6.62, 20.12], [2.254, 6.124, 20.066], [-1.214, 2.684, 20.074], [-4.679, 8.094, 20.074], [-3.994, 10.548, 20.086], [-1.906, 9.081, 20.09], [-5.375, 5.635, 20.112], [-0.513, 5.14, 20.081], [0.188, 7.607, 20.095], [-6.762, 5.143, 22.218], [-6.062, 7.602, 22.207], [-2.594, 2.194, 22.206], [-1.901, 4.653, 22.208], [-5.371, 10.061, 22.21], [-0.523, 0.718, 22.208], [-3.985, 6.126, 22.22], [-3.294, 8.584, 22.209], [-1.209, 7.111, 22.216], [-4.676, 3.669, 22.209], [0.176, 3.177, 22.206], [0.868, 5.637, 22.205], [-1.911, 9.073, 24.337], [-5.378, 5.63, 24.333], [2.25, 6.127, 24.337], [-1.205, 2.689, 24.323], [-4.681, 8.092, 24.338], [-3.991, 10.55, 24.344], [-3.292, 4.16, 24.328], [-2.596, 6.618, 24.338], [-0.514, 5.145, 24.343], [0.168, 7.602, 24.33], [-7.446, 7.112, 24.342], [1.564, 3.671, 24.337]]}, "structure_relaxed_in_r2scan": {"lattice_angstrom": [[4.156, 5.901, 0.0], [-8.311, 5.901, 0.0], [3.019, 1.941, 42.297]], "species": ["Ru", "Al", "Al", "Ru", "Al", "Al", "Al", "Ru", "Ru", "Al", "Ru", "Ru", "Al", "Al", "Al", "Al", "Al", "Al", "Ru", "Ru", "Ru", "Ru", "Ru", "Ru", "As", "Al", "Al", "As", "As", "Al", "As", "As", "In", "In", "As", "As", "In", "Al", "Al", "Al", "As", "As", "As", "As", "As", "As", "In", "In", "In", "Al", "As", "Al", "As", "Al", "As", "As", "As", "As", "In", "In", "In", "Al", "As", "Al", "As", "Al", "As", "As", "As", "As", "In", "In", "In", "Al", "As", "Al", "As", "Al", "As", "As", "As", "As", "In", "In", "In", "Al", "Al", "Al", "As", "As", "As", "As", "In", "As", "In", "As", "In", "In", "Al", "Al", "As", "As", "As", "As", "Ru", "Ru", "Ru", "Ru", "Ru", "Ru", "Al", "Al", "Al", "Al", "Al", "Al", "Ru", "Ru", "Al", "Al", "Al", "Al", "Al", "Ru", "Al", "Ru", "Ru", "Ru", "Ru", "Al", "Ru", "Al", "Ru", "Al", "Ru", "Al", "Ru", "Al", "Ru", "Al", "Ru", "Al", "Ru", "Al", "Ru", "Al", "Ru", "Al", "Ru", "Al", "Ru", "Al", "Ru", "Al", "Ru", "Al", "Ru", "Al", "Ru", "Al", "Ru", "Al", "Ru", "Al"], "cartesian_positions_angstrom": [[-1.449, 6.15, -15.866], [0.631, 4.669, -15.814], [-0.766, 8.623, -15.816], [-2.865, 10.062, -15.851], [-3.539, 7.623, -15.812], [3.381, 5.64, -15.799], [-6.328, 6.635, -15.807], [-5.626, 9.07, -15.823], [1.316, 7.154, -15.825], [-2.171, 3.701, -15.787], [-0.086, 2.221, -15.802], [-4.238, 5.178, -15.82], [-0.064, 6.628, -13.873], [-2.799, 5.704, -13.849], [-5.682, 4.682, -13.854], [-4.244, 9.581, -13.782], [-1.47, 1.636, -13.775], [1.311, 2.714, -13.721], [-0.795, 4.162, -13.596], [-2.151, 8.125, -13.579], [-7.668, 6.144, -13.586], [2.001, 5.129, -13.553], [-4.934, 7.128, -13.509], [-3.632, 3.341, -13.353], [-1.831, 3.2, -11.754], [3.45, 5.439, -11.645], [0.413, 5.252, -11.642], [-0.577, 7.772, -11.645], [-3.406, 7.498, -11.606], [-4.252, 5.136, -11.516], [-6.41, 6.613, -11.515], [-4.283, 10.394, -9.403], [-6.247, 8.569, -9.538], [-2.112, 8.829, -9.436], [0.202, 4.561, -9.262], [-4.211, 4.544, -9.145], [-2.002, 3.184, -9.097], [-4.165, 11.74, -7.307], [0.035, 5.935, -7.25], [-4.174, 5.97, -7.196], [-2.072, 7.258, -7.31], [2.118, 7.244, -7.269], [-6.272, 7.226, -7.271], [-4.156, 4.554, -5.194], [-4.156, 10.455, -5.194], [0.0, 4.554, -5.194], [-2.078, 8.852, -5.194], [2.078, 2.951, -5.194], [-2.078, 2.951, -5.194], [-4.156, 5.901, -3.117], [-2.078, 7.249, -3.117], [4.156, 5.901, -3.117], [-6.233, 7.249, -3.117], [0.0, 5.901, -3.117], [2.078, 7.249, -3.117], [-4.156, 4.554, -1.039], [-4.156, 10.455, -1.039], [0.0, 4.554, -1.039], [-2.078, 8.852, -1.039], [2.078, 2.951, -1.039], [-2.078, 2.951, -1.039], [-4.156, 5.901, 1.039], [-2.078, 7.249, 1.039], [4.156, 5.901, 1.039], [-6.233, 7.249, 1.039], [0.0, 5.901, 1.039], [2.078, 7.249, 1.039], [-4.156, 4.554, 3.117], [-4.156, 10.455, 3.117], [0.0, 4.554, 3.117], [-2.078, 8.852, 3.117], [-6.233, 8.852, 3.117], [-2.078, 2.951, 3.117], [-4.156, 5.901, 5.194], [-2.078, 7.249, 5.194], [4.156, 5.901, 5.194], [-6.233, 7.249, 5.194], [0.0, 5.901, 5.194], [2.078, 7.249, 5.194], [-4.192, 4.496, 7.208], [0.014, 4.583, 7.287], [-4.139, 10.468, 7.302], [-2.064, 2.971, 7.267], [-6.224, 8.867, 7.278], [-2.111, 8.798, 7.302], [-4.268, 5.817, 9.265], [-4.142, 11.859, 9.367], [0.07, 5.931, 9.373], [-2.161, 7.088, 9.334], [-6.214, 7.299, 9.38], [2.123, 7.309, 9.366], [-4.283, 4.206, 11.093], [-2.403, 8.768, 11.299], [0.201, 4.605, 11.442], [-1.931, 3.072, 11.412], [-4.189, 10.747, 11.565], [-6.077, 8.86, 11.523], [-4.994, 4.638, 13.55], [3.836, 6.272, 13.707], [0.6, 5.591, 13.72], [-6.007, 7.216, 13.647], [1.484, 7.95, 13.761], [-2.076, 5.447, 13.847], [-2.844, 7.942, 13.839], [2.255, 6.097, 15.578], [-4.665, 8.113, 15.534], [-3.257, 4.1, 15.602], [-7.406, 7.123, 15.7], [-1.934, 9.142, 15.734], [-0.551, 5.112, 15.788], [1.535, 3.676, 15.845], [-1.16, 2.651, 15.9], [-3.97, 10.566, 15.923], [0.067, 7.571, 15.96], [-5.342, 5.666, 16.055], [-2.608, 6.629, 16.056], [-5.376, 10.06, 17.914], [-2.61, 2.174, 17.921], [-0.534, 0.716, 17.903], [0.872, 5.623, 17.918], [-6.062, 7.622, 17.915], [-3.293, 8.614, 17.921], [-1.923, 4.617, 17.932], [0.174, 3.169, 17.966], [-4.671, 3.67, 17.923], [-6.766, 5.161, 18.001], [-3.979, 6.135, 18.011], [-1.218, 7.109, 18.03], [-7.453, 7.108, 20.083], [1.561, 3.668, 20.072], [-3.295, 4.157, 20.069], [-2.603, 6.614, 20.132], [2.252, 6.123, 20.056], [-1.223, 2.68, 20.074], [-4.686, 8.087, 20.059], [-4.001, 10.543, 20.09], [-1.911, 9.074, 20.077], [-5.377, 5.628, 20.12], [-0.518, 5.141, 20.073], [0.188, 7.605, 20.106], [-6.768, 5.14, 22.222], [-6.061, 7.598, 22.215], [-2.598, 2.195, 22.216], [-1.906, 4.649, 22.207], [-5.377, 10.059, 22.212], [-0.529, 0.715, 22.216], [-3.986, 6.125, 22.231], [-3.303, 8.582, 22.207], [-1.214, 7.111, 22.224], [-4.681, 3.67, 22.207], [0.174, 3.175, 22.204], [0.864, 5.636, 22.207], [-1.915, 9.074, 24.344], [-5.381, 5.631, 24.339], [2.245, 6.123, 24.354], [-1.206, 2.683, 24.325], [-4.681, 8.097, 24.353], [-3.996, 10.555, 24.346], [-3.295, 4.152, 24.338], [-2.604, 6.616, 24.347], [-0.523, 5.139, 24.355], [0.164, 7.597, 24.338], [-7.446, 7.113, 24.358], [1.563, 3.671, 24.34]]}}, {"contact_face": "(100)", "contact_strains_percent": [4.5, -1.1], "area_angstrom2": 73.6, "formula": "Al60As36In15Ru40", "electron_barrier_eV": 0.63, "hole_barrier_eV": 0.73, "interface_energy_J_per_m2": 0.94, "rough_electron_barriers_at_the_semiconductors_upper_and_lower_faces_from_the_field_in_its_middle_eV": [0.9, 0.36], "k_mesh": [4, 2, 1], "largest_force_eV_per_angstrom": 0.075, "relaxation_settled": true, "thickest_mixed_layer_angstrom": 0.0, "contact_atoms": 80, "contact_atoms_over_3.6_angstrom_from_the_semiconductors": 53, "structure_from_the_learned_potential": {"lattice_angstrom": [[0.0, 5.901, 0.0], [-12.467, 0.0, 0.0], [-2.709, -2.735, 38.477]], "species": ["Ru", "Ru", "Ru", "Ru", "Ru", "Ru", "Ru", "Ru", "Al", "Al", "Al", "Al", "Al", "Al", "Al", "Al", "Ru", "Ru", "Ru", "Ru", "Ru", "Ru", "Ru", "Ru", "Al", "Al", "Al", "As", "Al", "Al", "As", "As", "As", "As", "As", "In", "In", "In", "Al", "Al", "Al", "As", "As", "As", "As", "As", "As", "In", "In", "In", "Al", "As", "Al", "As", "Al", "As", "As", "As", "As", "In", "In", "In", "Al", "As", "Al", "As", "Al", "As", "As", "As", "As", "In", "In", "In", "Al", "As", "Al", "As", "Al", "As", "As", "As", "As", "In", "In", "In", "Al", "Al", "Al", "As", "As", "As", "As", "As", "As", "Al", "Al", "Al", "Al", "Al", "Al", "Al", "Al", "Ru", "Ru", "Ru", "Ru", "Ru", "Ru", "Ru", "Ru", "Al", "Al", "Al", "Al", "Al", "Al", "Al", "Al", "Ru", "Ru", "Ru", "Ru", "Ru", "Ru", "Ru", "Ru", "Al", "Al", "Al", "Al", "Al", "Al", "Al", "Al", "Ru", "Ru", "Ru", "Ru", "Ru", "Ru", "Ru", "Ru", "Al", "Al", "Al", "Al", "Al", "Al", "Al", "Al"], "cartesian_positions_angstrom": [[-1.451, 3.61, -16.158], [-10.818, 3.609, -16.154], [-1.45, 0.657, -16.152], [-4.57, 3.616, -16.159], [-10.82, 0.657, -16.149], [-4.572, 0.655, -16.153], [-7.701, 3.615, -16.157], [-7.7, 0.654, -16.151], [-6.14, 2.139, -14.776], [-3.004, 2.134, -14.764], [-9.263, 2.132, -14.752], [-12.369, 5.081, -14.724], [-3.012, 5.089, -14.726], [-6.138, 5.086, -14.736], [-12.368, 2.132, -14.708], [-9.257, 5.088, -14.719], [-1.51, 3.61, -13.158], [-10.769, 3.61, -13.152], [-4.578, 3.56, -13.164], [-4.585, 0.711, -13.155], [-1.502, 0.644, -13.136], [-10.778, 0.637, -13.132], [-7.693, 3.563, -13.146], [-7.686, 0.703, -13.136], [-12.37, 2.142, -11.979], [-6.114, 5.084, -11.949], [-3.12, 5.093, -11.811], [-6.136, 2.13, -11.841], [-9.161, 5.093, -11.79], [-12.382, 5.086, -11.78], [-2.951, 2.116, -11.824], [-9.332, 2.109, -11.815], [-4.145, 4.764, -9.424], [-8.314, 4.716, -9.377], [-12.452, 4.399, -9.339], [-6.218, 3.054, -9.31], [-2.22, 2.937, -9.293], [-10.234, 2.913, -9.297], [-12.46, 5.819, -7.303], [-4.144, 5.918, -7.251], [-8.316, 5.917, -7.245], [-6.228, 1.368, -7.295], [-2.057, 1.3, -7.269], [-10.4, 1.294, -7.265], [-8.311, 4.554, -5.194], [-4.156, 4.554, -5.194], [0.0, 4.554, -5.194], [-10.389, 2.951, -5.194], [-6.233, 2.951, -5.194], [-2.078, 2.951, -5.194], [-8.311, 0.0, -3.117], [-10.389, 1.348, -3.117], [-4.156, 0.0, -3.117], [-6.233, 1.348, -3.117], [0.0, 0.0, -3.117], [-2.078, 1.348, -3.117], [-8.311, 4.554, -1.039], [-4.156, 4.554, -1.039], [0.0, 4.554, -1.039], [-10.389, 2.951, -1.039], [-6.233, 2.951, -1.039], [-2.078, 2.951, -1.039], [-8.311, 0.0, 1.039], [-10.389, 1.348, 1.039], [-4.156, 0.0, 1.039], [-6.233, 1.348, 1.039], [0.0, 0.0, 1.039], [-2.078, 1.348, 1.039], [-8.311, 4.554, 3.117], [-4.156, 4.554, 3.117], [0.0, 4.554, 3.117], [-10.389, 2.951, 3.117], [-6.233, 2.951, 3.117], [-2.078, 2.951, 3.117], [-8.311, 0.0, 5.194], [-10.389, 1.348, 5.194], [-4.156, 0.0, 5.194], [-6.233, 1.348, 5.194], [0.0, 0.0, 5.194], [-2.078, 1.348, 5.194], [-4.154, 4.477, 7.15], [-12.446, 4.529, 7.233], [-8.334, 4.531, 7.233], [-6.251, 2.908, 7.352], [-2.063, 2.904, 7.354], [-10.39, 2.869, 7.381], [-4.16, 5.873, 9.134], [-8.302, 5.918, 9.275], [-0.018, 5.912, 9.278], [-6.184, 1.323, 9.521], [-2.136, 1.32, 9.523], [-10.396, 1.403, 9.65], [-7.745, 3.913, 10.686], [-0.58, 3.908, 10.69], [-4.162, 3.964, 10.697], [-2.552, 2.253, 11.983], [-5.778, 2.252, 11.985], [-5.785, 5.35, 12.1], [-2.544, 5.35, 12.1], [-11.817, 2.309, 12.131], [-8.972, 2.31, 12.131], [-8.932, 5.378, 12.249], [-11.862, 5.38, 12.251], [-4.166, 3.81, 13.32], [-1.024, 3.817, 13.372], [-7.305, 3.818, 13.376], [-4.166, 0.882, 13.442], [-1.036, 0.896, 13.489], [-7.294, 0.896, 13.492], [-10.397, 3.825, 13.564], [-10.396, 0.89, 13.595], [-2.612, 5.281, 14.932], [-5.718, 5.28, 14.934], [-2.617, 2.375, 14.937], [-5.714, 2.374, 14.938], [-11.985, 2.372, 15.027], [-8.811, 2.372, 15.028], [-11.99, 5.294, 15.029], [-8.805, 5.294, 15.03], [-1.073, 3.827, 16.42], [-10.4, 3.831, 16.474], [-7.258, 3.827, 16.422], [-4.166, 3.827, 16.387], [-1.074, 0.877, 16.435], [-10.399, 0.88, 16.482], [-7.258, 0.877, 16.438], [-4.166, 0.873, 16.396], [-2.625, 5.302, 17.894], [-11.981, 5.303, 17.917], [-8.821, 5.303, 17.918], [-5.706, 5.302, 17.895], [-2.627, 2.352, 17.893], [-11.98, 2.354, 17.917], [-8.821, 2.354, 17.918], [-5.704, 2.352, 17.895], [-1.064, 3.827, 19.374], [-10.403, 3.828, 19.384], [-7.272, 3.827, 19.376], [-4.166, 3.827, 19.366], [-1.063, 0.876, 19.376], [-10.403, 0.877, 19.387], [-7.272, 0.877, 19.377], [-4.166, 0.876, 19.368], [-2.614, 5.301, 20.844], [-11.971, 5.3, 20.842], [-8.838, 5.301, 20.84], [-5.717, 5.301, 20.838], [-2.614, 2.351, 20.84], [-11.974, 2.353, 20.844], [-8.838, 2.353, 20.842], [-5.714, 2.352, 20.842]]}, "structure_relaxed_in_r2scan": {"lattice_angstrom": [[0.0, 5.901, 0.0], [-12.467, 0.0, 0.0], [-2.703, -2.776, 38.469]], "species": ["Ru", "Ru", "Ru", "Ru", "Ru", "Ru", "Ru", "Ru", "Al", "Al", "Al", "Al", "Al", "Al", "Al", "Al", "Ru", "Ru", "Ru", "Ru", "Ru", "Ru", "Ru", "Ru", "Al", "Al", "Al", "As", "Al", "Al", "As", "As", "As", "As", "As", "In", "In", "In", "Al", "Al", "Al", "As", "As", "As", "As", "As", "As", "In", "In", "In", "Al", "As", "Al", "As", "Al", "As", "As", "As", "As", "In", "In", "In", "Al", "As", "Al", "As", "Al", "As", "As", "As", "As", "In", "In", "In", "Al", "As", "Al", "As", "Al", "As", "As", "As", "As", "In", "In", "In", "Al", "Al", "Al", "As", "As", "As", "As", "As", "As", "Al", "Al", "Al", "Al", "Al", "Al", "Al", "Al", "Ru", "Ru", "Ru", "Ru", "Ru", "Ru", "Ru", "Ru", "Al", "Al", "Al", "Al", "Al", "Al", "Al", "Al", "Ru", "Ru", "Ru", "Ru", "Ru", "Ru", "Ru", "Ru", "Al", "Al", "Al", "Al", "Al", "Al", "Al", "Al", "Ru", "Ru", "Ru", "Ru", "Ru", "Ru", "Ru", "Ru", "Al", "Al", "Al", "Al", "Al", "Al", "Al", "Al"], "cartesian_positions_angstrom": [[-1.464, 3.64, -16.196], [-10.82, 3.642, -16.192], [-1.46, 0.673, -16.164], [-4.58, 3.644, -16.198], [-10.824, 0.675, -16.164], [-4.584, 0.681, -16.174], [-7.705, 3.645, -16.207], [-7.702, 0.681, -16.181], [-6.148, 2.167, -14.794], [-3.014, 2.159, -14.775], [-9.267, 2.159, -14.763], [-12.38, 5.105, -14.726], [-3.045, 5.115, -14.73], [-6.143, 5.115, -14.738], [-12.375, 2.161, -14.733], [-9.238, 5.115, -14.727], [-1.525, 3.651, -13.188], [-10.765, 3.657, -13.182], [-4.576, 3.576, -13.181], [-4.581, 0.776, -13.141], [-1.519, 0.656, -13.143], [-10.771, 0.646, -13.143], [-7.704, 3.585, -13.167], [-7.701, 0.762, -13.127], [-12.374, 2.164, -12.065], [-6.122, 5.121, -12.01], [-3.158, 5.122, -11.827], [-6.149, 2.176, -11.826], [-9.13, 5.119, -11.8], [-12.388, 5.097, -11.799], [-2.903, 2.15, -11.793], [-9.39, 2.147, -11.788], [-4.154, 4.773, -9.424], [-8.301, 4.737, -9.374], [-12.451, 4.351, -9.379], [-6.22, 3.042, -9.304], [-2.26, 2.935, -9.26], [-10.182, 2.919, -9.258], [-12.46, 5.788, -7.329], [-4.141, 5.914, -7.258], [-8.314, 5.92, -7.246], [-6.225, 1.372, -7.285], [-2.048, 1.291, -7.262], [-10.408, 1.286, -7.257], [-8.311, 4.554, -5.194], [-4.156, 4.554, -5.194], [0.0, 4.554, -5.194], [-10.389, 2.951, -5.194], [-6.233, 2.951, -5.194], [-2.078, 2.951, -5.194], [-8.311, 0.0, -3.117], [-10.389, 1.348, -3.117], [-4.156, 0.0, -3.117], [-6.233, 1.348, -3.117], [0.0, 0.0, -3.117], [-2.078, 1.348, -3.117], [-8.311, 4.554, -1.039], [-4.156, 4.554, -1.039], [0.0, 4.554, -1.039], [-10.389, 2.951, -1.039], [-6.233, 2.951, -1.039], [-2.078, 2.951, -1.039], [-8.311, 0.0, 1.039], [-10.389, 1.348, 1.039], [-4.156, 0.0, 1.039], [-6.233, 1.348, 1.039], [0.0, 0.0, 1.039], [-2.078, 1.348, 1.039], [-8.311, 4.554, 3.117], [-4.156, 4.554, 3.117], [0.0, 4.554, 3.117], [-10.389, 2.951, 3.117], [-6.233, 2.951, 3.117], [-2.078, 2.951, 3.117], [-8.311, 0.0, 5.194], [-10.389, 1.348, 5.194], [-4.156, 0.0, 5.194], [-6.233, 1.348, 5.194], [0.0, 0.0, 5.194], [-2.078, 1.348, 5.194], [-4.157, 4.5, 7.168], [-12.451, 4.546, 7.245], [-8.331, 4.547, 7.243], [-6.249, 2.928, 7.336], [-2.066, 2.926, 7.337], [-10.391, 2.889, 7.381], [-4.161, 5.895, 9.167], [-8.296, 5.929, 9.302], [-0.022, 5.927, 9.307], [-6.176, 1.37, 9.504], [-2.145, 1.368, 9.506], [-10.391, 1.417, 9.629], [-7.756, 3.891, 10.676], [-0.581, 3.889, 10.676], [-4.166, 3.963, 10.686], [-2.561, 2.194, 12.008], [-5.778, 2.193, 12.006], [-5.786, 5.324, 12.128], [-2.55, 5.326, 12.13], [-11.837, 2.292, 12.139], [-8.973, 2.293, 12.136], [-8.937, 5.358, 12.266], [-11.872, 5.362, 12.266], [-4.17, 3.75, 13.279], [-1.041, 3.784, 13.351], [-7.298, 3.783, 13.351], [-4.171, 0.838, 13.498], [-1.033, 0.869, 13.519], [-7.308, 0.866, 13.514], [-10.404, 3.81, 13.56], [-10.404, 0.881, 13.601], [-2.609, 5.228, 14.928], [-5.73, 5.228, 14.928], [-2.612, 2.365, 14.94], [-5.729, 2.364, 14.939], [-11.996, 2.366, 15.019], [-8.812, 2.366, 15.016], [-11.998, 5.259, 15.022], [-8.811, 5.26, 15.023], [-1.071, 3.804, 16.428], [-10.404, 3.81, 16.482], [-7.269, 3.804, 16.426], [-4.17, 3.797, 16.384], [-1.079, 0.852, 16.434], [-10.404, 0.865, 16.482], [-7.262, 0.854, 16.43], [-4.169, 0.845, 16.39], [-2.634, 5.274, 17.878], [-11.983, 5.282, 17.908], [-8.82, 5.284, 17.908], [-5.711, 5.275, 17.879], [-2.634, 2.338, 17.889], [-11.99, 2.338, 17.911], [-8.82, 2.337, 17.907], [-5.703, 2.338, 17.883], [-1.07, 3.818, 19.37], [-10.402, 3.81, 19.37], [-7.272, 3.808, 19.369], [-4.17, 3.82, 19.365], [-1.07, 0.853, 19.348], [-10.404, 0.864, 19.359], [-7.269, 0.865, 19.348], [-4.17, 0.851, 19.343], [-2.618, 5.283, 20.833], [-11.976, 5.282, 20.822], [-8.831, 5.287, 20.814], [-5.723, 5.283, 20.823], [-2.619, 2.334, 20.811], [-11.984, 2.341, 20.815], [-8.833, 2.339, 20.819], [-5.713, 2.338, 20.818]]}}, {"contact_face": "(110)", "contact_strains_percent": [-1.1, -1.5], "area_angstrom2": 49.0, "formula": "Al40As26In14Ru28", "electron_barrier_eV": 0.12, "hole_barrier_eV": 1.24, "interface_energy_J_per_m2": 1.22, "k_mesh": [4, 4, 1], "largest_force_eV_per_angstrom": 0.053, "relaxation_settled": true, "thickest_mixed_layer_angstrom": 0.0, "contact_atoms": 56, "contact_atoms_over_3.6_angstrom_from_the_semiconductors": 40, "structure_from_the_learned_potential": {"lattice_angstrom": [[4.156, 5.901, 0.0], [-4.156, 5.901, 0.0], [-0.004, -0.0, 42.188]], "species": ["Ru", "Ru", "Ru", "Al", "Al", "Ru", "Al", "Al", "Al", "Al", "Al", "Al", "Ru", "Ru", "Ru", "Ru", "As", "As", "In", "In", "As", "As", "Al", "Al", "As", "As", "In", "In", "Al", "Al", "As", "As", "As", "As", "In", "In", "Al", "As", "Al", "As", "As", "As", "In", "In", "Al", "As", "Al", "As", "As", "As", "In", "In", "Al", "As", "Al", "As", "As", "As", "In", "In", "Al", "Al", "As", "As", "In", "In", "As", "As", "Ru", "Ru", "Ru", "Ru", "Al", "Al", "Al", "Al", "Al", "Al", "Al", "Al", "Ru", "Ru", "Ru", "Ru", "Ru", "Al", "Ru", "Al", "Ru", "Al", "Ru", "Al", "Ru", "Al", "Ru", "Al", "Ru", "Al", "Ru", "Al", "Ru", "Al", "Ru", "Al", "Ru", "Al", "Ru", "Al"], "cartesian_positions_angstrom": [[-2.081, 6.46, -17.908], [-2.081, 3.488, -17.903], [2.073, 6.448, -17.883], [-0.004, 2.023, -17.872], [-0.004, 7.926, -17.872], [2.074, 3.499, -17.88], [0.004, 4.975, -17.863], [-0.012, 10.876, -17.862], [-2.082, 4.981, -15.949], [2.073, 7.919, -15.856], [-2.083, 7.922, -15.851], [2.074, 4.978, -15.807], [0.003, 3.526, -15.617], [-0.013, 9.426, -15.615], [-0.005, 6.42, -15.609], [-0.004, 0.518, -15.608], [0.654, 10.861, -13.718], [-0.658, 4.958, -13.716], [-0.012, 2.074, -13.446], [-0.014, 7.977, -13.443], [2.082, 7.255, -11.586], [-2.073, 7.46, -11.517], [-0.076, 5.832, -11.385], [0.082, 11.737, -11.383], [0.052, 10.423, -9.323], [-0.04, 4.522, -9.324], [2.083, 8.753, -9.407], [-2.072, 8.896, -9.344], [0.017, 11.806, -7.247], [-0.014, 5.905, -7.248], [2.079, 7.224, -7.288], [-2.076, 7.266, -7.294], [0.0, 10.455, -5.194], [0.0, 4.554, -5.194], [2.078, 2.951, -5.194], [2.078, 8.852, -5.194], [4.156, 5.901, -3.117], [-2.078, 7.249, -3.117], [0.0, 5.901, -3.117], [2.078, 7.249, -3.117], [0.0, 10.455, -1.039], [0.0, 4.554, -1.039], [2.078, 2.951, -1.039], [2.078, 8.852, -1.039], [4.156, 5.901, 1.039], [-2.078, 7.249, 1.039], [0.0, 5.901, 1.039], [2.078, 7.249, 1.039], [0.0, 10.455, 3.117], [0.0, 4.554, 3.117], [2.078, 2.951, 3.117], [2.078, 8.852, 3.117], [4.156, 5.901, 5.194], [-2.078, 7.249, 5.194], [0.0, 5.901, 5.194], [2.078, 7.249, 5.194], [-0.036, 4.513, 7.258], [0.034, 10.413, 7.258], [-2.08, 8.869, 7.251], [2.076, 8.758, 7.328], [0.067, 11.734, 9.311], [-0.079, 5.833, 9.312], [-2.085, 7.446, 9.437], [2.073, 7.254, 9.508], [-0.014, 7.98, 11.364], [-0.014, 2.079, 11.365], [-0.658, 4.958, 11.636], [0.654, 10.86, 11.639], [-0.004, 0.521, 13.526], [-0.008, 6.422, 13.529], [-0.016, 9.428, 13.539], [0.001, 3.528, 13.54], [2.072, 4.982, 13.724], [-2.084, 7.924, 13.771], [2.071, 7.92, 13.777], [-2.084, 4.981, 13.871], [-0.014, 10.878, 15.779], [0.001, 4.977, 15.781], [-0.007, 7.927, 15.789], [-0.006, 2.024, 15.789], [2.071, 3.501, 15.802], [2.071, 6.45, 15.804], [-2.084, 3.49, 15.827], [-2.084, 6.462, 15.83], [-0.005, 0.549, 17.923], [-2.084, 4.975, 17.94], [-0.009, 3.501, 17.924], [-2.084, 7.936, 17.939], [-0.009, 6.45, 17.924], [2.071, 4.975, 17.928], [-0.004, 9.402, 17.924], [2.071, 7.918, 17.939], [2.07, 6.448, 20.055], [-0.007, 10.876, 20.054], [-2.085, 3.498, 20.055], [-0.008, 2.024, 20.054], [-2.085, 6.452, 20.055], [-0.009, 4.975, 20.054], [2.07, 3.503, 20.055], [-0.008, 7.926, 20.054], [-0.01, 6.449, 22.186], [2.069, 4.974, 22.18], [-0.006, 9.401, 22.185], [2.069, 7.917, 22.17], [-0.007, 0.548, 22.186], [-2.086, 4.974, 22.169], [-0.01, 3.5, 22.186], [-2.086, 7.935, 22.169]]}, "structure_relaxed_in_r2scan": {"lattice_angstrom": [[4.156, 5.901, 0.0], [-4.156, 5.901, 0.0], [-0.005, -0.006, 42.21]], "species": ["Ru", "Ru", "Ru", "Al", "Al", "Ru", "Al", "Al", "Al", "Al", "Al", "Al", "Ru", "Ru", "Ru", "Ru", "As", "As", "In", "In", "As", "As", "Al", "Al", "As", "As", "In", "In", "Al", "Al", "As", "As", "As", "As", "In", "In", "Al", "As", "Al", "As", "As", "As", "In", "In", "Al", "As", "Al", "As", "As", "As", "In", "In", "Al", "As", "Al", "As", "As", "As", "In", "In", "Al", "Al", "As", "As", "In", "In", "As", "As", "Ru", "Ru", "Ru", "Ru", "Al", "Al", "Al", "Al", "Al", "Al", "Al", "Al", "Ru", "Ru", "Ru", "Ru", "Ru", "Al", "Ru", "Al", "Ru", "Al", "Ru", "Al", "Ru", "Al", "Ru", "Al", "Ru", "Al", "Ru", "Al", "Ru", "Al", "Ru", "Al", "Ru", "Al", "Ru", "Al"], "cartesian_positions_angstrom": [[-2.082, 6.472, -17.914], [-2.082, 3.499, -17.905], [2.074, 6.457, -17.877], [-0.004, 2.035, -17.838], [-0.004, 7.936, -17.838], [2.074, 3.514, -17.87], [0.003, 4.987, -17.85], [-0.011, 10.888, -17.85], [-2.082, 4.996, -15.946], [2.074, 7.936, -15.856], [-2.082, 7.923, -15.855], [2.074, 4.991, -15.796], [-0.0, 3.553, -15.602], [-0.007, 9.455, -15.602], [-0.004, 6.42, -15.591], [-0.004, 0.518, -15.591], [0.626, 10.871, -13.676], [-0.634, 4.969, -13.676], [-0.0, 2.088, -13.448], [-0.016, 7.991, -13.448], [2.08, 7.211, -11.597], [-2.077, 7.428, -11.512], [-0.087, 5.824, -11.39], [0.088, 11.725, -11.388], [0.05, 10.423, -9.312], [-0.044, 4.523, -9.313], [2.082, 8.741, -9.433], [-2.075, 8.895, -9.36], [0.016, 11.806, -7.262], [-0.014, 5.905, -7.262], [2.079, 7.23, -7.278], [-2.076, 7.272, -7.285], [0.0, 10.455, -5.194], [0.0, 4.554, -5.194], [2.078, 2.951, -5.194], [2.078, 8.852, -5.194], [4.156, 5.901, -3.117], [-2.078, 7.249, -3.117], [0.0, 5.901, -3.117], [2.078, 7.249, -3.117], [0.0, 10.455, -1.039], [0.0, 4.554, -1.039], [2.078, 2.951, -1.039], [2.078, 8.852, -1.039], [4.156, 5.901, 1.039], [-2.078, 7.249, 1.039], [0.0, 5.901, 1.039], [2.078, 7.249, 1.039], [0.0, 10.455, 3.117], [0.0, 4.554, 3.117], [2.078, 2.951, 3.117], [2.078, 8.852, 3.117], [4.156, 5.901, 5.194], [-2.078, 7.249, 5.194], [0.0, 5.901, 5.194], [2.078, 7.249, 5.194], [-0.04, 4.518, 7.238], [0.035, 10.419, 7.238], [-2.08, 8.873, 7.268], [2.076, 8.748, 7.356], [0.078, 11.722, 9.312], [-0.09, 5.82, 9.312], [-2.084, 7.42, 9.429], [2.072, 7.212, 9.516], [-0.022, 7.99, 11.366], [-0.001, 2.088, 11.366], [-0.636, 4.965, 11.596], [0.622, 10.866, 11.596], [-0.009, 0.515, 13.509], [-0.008, 6.416, 13.509], [-0.012, 9.451, 13.522], [-0.005, 3.55, 13.522], [2.069, 4.987, 13.714], [-2.086, 7.919, 13.773], [2.069, 7.933, 13.774], [-2.086, 4.992, 13.864], [-0.015, 10.884, 15.768], [-0.002, 4.983, 15.768], [-0.008, 7.932, 15.755], [-0.008, 2.031, 15.756], [2.07, 3.51, 15.788], [2.069, 6.453, 15.794], [-2.086, 3.495, 15.823], [-2.086, 6.468, 15.831], [-0.008, 0.556, 17.918], [-2.086, 4.982, 17.941], [-0.011, 3.506, 17.916], [-2.086, 7.945, 17.936], [-0.009, 6.457, 17.918], [2.069, 4.98, 17.93], [-0.006, 9.407, 17.916], [2.069, 7.921, 17.938], [2.069, 6.449, 20.063], [-0.006, 10.883, 20.063], [-2.087, 3.506, 20.063], [-0.01, 2.03, 20.063], [-2.087, 6.46, 20.063], [-0.011, 4.982, 20.063], [2.069, 3.512, 20.063], [-0.007, 7.931, 20.063], [-0.009, 6.456, 22.209], [2.069, 4.979, 22.197], [-0.007, 9.406, 22.21], [2.068, 7.92, 22.188], [-0.009, 0.555, 22.209], [-2.087, 4.98, 22.185], [-0.011, 3.505, 22.211], [-2.087, 7.943, 22.19]]}}], "notes_on_the_results": {"notes": ["the search could add or remove atoms at the chemical potentials given, as if from a reservoir, and the interface energy includes what that gained; had the two crystals been their only source, with pure elements left over or the alloy's proportions shifted, the same cells would give 1.13 J/m², or less if those elements reacted in turn"]}, "run_times": ["structure search with the learned potential PET-MAD, 3 runs (108 to 164 atoms): 741 to 1,066 s each on 16 vCPUs (AMD EPYC).", "r²SCAN relaxation in our DFT code, 3 runs (108 to 164 atoms): 92 to 612 s each on 16 vCPUs (AMD EPYC, Intel Xeon).", "r²SCAN single point in our DFT code (164 atoms): 343 s on 60 vCPUs (AMD EPYC).", "r²SCAN single point in our DFT code, 2 runs (108 to 151 atoms): 119 to 167 s each on 16 vCPUs (AMD EPYC)."]}